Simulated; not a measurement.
{"material": "amorphous Fe₆₀Y₁₉B₁₄Si₇", "nominal_atomic_percent": {"B": 14.0, "Fe": 60.0, "Si": 7.0, "Y": 19.0}, "how_its_cells_were_made": "The learned potential PET-OMat-S 1.0 cooled 4 melts of about 100 atoms (starting temperature 3000 to 3200 K) at 82 to 89 K/ps, with its pressure corrected to DFT's, to 45% of their starting temperature, and then to 300 K in a few ps. VASP, in r²SCAN at one k-point, with collinear spin from a ferromagnetic start, then relaxed each glass's atoms and volume at 0 K. So fast a quench leaves more disorder than a real glass has, and the composition may really crystallise or unmix.", "cell": "Number 2 of 4. One cell's values scatter about the glass's.", "atoms_in_the_cell": {"B": 14, "Fe": 61, "Si": 7, "Y": 20}, "structure": {"method": "A learned potential's quench, relaxed in r²SCAN by VASP.", "cubic_cell_side_angstrom": 11.514, "positions_angstrom": {"B": [[10.33, 6.46, 10.03], [3.19, 6.59, 4.82], [9.51, 9.15, 3.29], [9.1, 6.64, 11.34], [0.38, 9.42, 10.57], [0.58, 3.3, 8.61], [2.01, 11.4, 1.94], [5.18, 8.88, 1.92], [5.05, 2.54, 5.0], [2.48, 0.94, 0.72], [1.26, 7.92, 1.74], [0.71, 10.99, 9.83], [1.4, 8.53, 0.1], [2.01, 3.95, 6.04]], "Fe": [[9.63, 8.46, 10.27], [2.5, 6.56, 2.83], [3.46, 4.43, 4.37], [11.34, 9.35, 8.59], [7.22, 5.73, 3.18], [11.27, 1.56, 9.12], [7.95, 9.12, 4.62], [10.29, 7.06, 8.01], [6.67, 7.99, 3.1], [10.77, 5.15, 0.01], [7.72, 3.37, 2.32], [9.19, 5.47, 1.76], [4.93, 0.46, 5.17], [8.93, 7.87, 1.65], [8.48, 1.31, 3.11], [3.52, 7.86, 6.49], [2.25, 9.51, 2.8], [11.03, 7.51, 0.49], [7.8, 2.07, 9.63], [5.27, 2.8, 1.15], [5.26, 6.35, 4.81], [10.71, 1.7, 3.42], [0.46, 5.33, 9.17], [5.53, 2.48, 10.22], [1.07, 7.22, 7.21], [0.95, 1.82, 1.89], [2.95, 0.21, 6.68], [0.01, 6.15, 2.6], [3.36, 8.45, 1.07], [0.66, 1.04, 11.22], [11.05, 3.83, 2.03], [5.72, 8.96, 5.55], [0.25, 4.72, 6.8], [6.15, 1.15, 2.81], [5.3, 10.33, 3.44], [0.71, 11.44, 7.74], [1.02, 3.05, 4.46], [0.78, 3.39, 10.72], [5.01, 6.67, 1.99], [1.75, 4.14, 2.42], [9.52, 11.02, 4.05], [2.86, 2.91, 0.46], [8.22, 6.69, 9.35], [3.45, 2.52, 6.23], [4.12, 8.17, 3.73], [1.32, 5.53, 4.74], [3.47, 5.4, 6.53], [9.24, 7.11, 3.79], [3.98, 4.24, 10.28], [7.04, 2.23, 4.79], [11.42, 8.35, 3.35], [5.66, 3.88, 3.45], [6.75, 3.94, 8.66], [1.68, 8.11, 4.88], [0.64, 7.5, 9.83], [1.05, 2.21, 6.89], [2.34, 4.16, 8.2], [1.96, 10.57, 0.06], [10.93, 6.62, 5.5], [7.11, 1.62, 0.5], [5.67, 4.18, 6.03]], "Si": [[7.8, 3.33, 6.69], [1.65, 9.56, 6.78], [7.19, 11.31, 4.89], [3.95, 4.56, 1.93], [2.64, 6.4, 8.79], [4.55, 3.55, 8.08], [3.5, 10.0, 5.08]], "Y": [[9.41, 11.18, 9.91], [7.7, 10.46, 1.8], [5.42, 6.43, 8.4], [10.37, 9.2, 6.0], [2.79, 1.42, 9.37], [6.0, 1.06, 7.58], [6.96, 4.78, 11.48], [0.97, 11.44, 4.58], [11.06, 10.42, 1.49], [9.67, 1.12, 6.5], [2.97, 9.22, 9.33], [4.74, 11.28, 0.47], [7.48, 9.23, 7.97], [7.89, 6.38, 6.21], [9.68, 4.15, 4.51], [2.16, 5.95, 0.09], [6.63, 8.09, 11.33], [9.72, 2.29, 0.4], [3.42, 1.64, 3.2], [9.57, 4.16, 8.74]]}}, "density": {"method": "The volume that VASP's r²SCAN gave after the learned potential's quench.", "known_error": "Against 31 measured amorphous metals it was 3% high on average, and its root-mean-square error in a change was 9%.", "g_per_cm3": 6.02}}